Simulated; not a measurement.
{"formula": "ScAlGe", "space_group": "Cmcm", "property": "relaxed structure and formation energy", "method": {"name": "r²SCAN", "program": "dft", "known_error": "On alloys and other crystals with few anions or none in our tests, it missed measured formation enthalpies by 0.05 eV per atom and volumes by 1.5% on average."}, "notes": ["A learned potential took the relaxation's first steps, and DFT finished it. No distortion of lower symmetry was looked for, except any that an order of spins or orbitals brings, so the crystal may be unstable against one.", "The hull is built from a list of measured and predicted phases of these elements, in the same method. Most of those were relaxed by a learned potential and then loosely by DFT, which in a few left the potential's cell as it was.", "In our tests the cohesive energies of 22 transition metals missed by 0.4 eV per atom on average, and a compound carries its elements' errors in proportion.", "The states at the Fermi level are averaged over about 0.1 eV.", "The formation energy is relative to hcp Sc (ferromagnetic in r²SCAN, unlike the real metal; the moments lower it by about 40 meV per atom), fcc Al and diamond Ge."], "values": {"formation_energy_eV_per_atom": -0.639, "energy_above_hull_meV_per_atom": 0, "cohesive_energy_eV_per_atom": 4.47, "band_gap_eV": 0.0, "states_at_fermi_level_per_eV_per_atom": 0.31, "unenhanced_sommerfeld_coefficient_mJ_per_K2_per_mol_of_atoms": 0.73, "density_g_per_cm3": 4.48, "volume_Å3_per_atom": 17.87, "magnetic_order": "none", "dimensions_of_bonding": 3, "is_polar": false, "nearest_neighbours_Å": {"Al–Ge": 2.66, "Sc–Ge": 2.77}, "neighbours": {"Sc": "5 Ge (2 at 2.77, 2 at 2.85 and 1 at 3.00 Å), 6 Al (4 at 3.03 and 2 at 3.40 Å) and 4 Sc at 3.60 Å", "Al": "4 Ge at 2.66 Å, 2 Al at 2.76 Å and 6 Sc (4 at 3.03 and 2 at 3.40 Å)", "Ge": "4 Al at 2.66 Å and 5 Sc (2 at 2.77, 2 at 2.85 and 1 at 3.00 Å)"}, "shortest_distances_of_other_pairs_Å": {"Ge–Ge": 3.58}, "lowest_mixture_of_other_formulas": [{"formula": "Sc3Al2Ge4", "space_group": "C2/m", "share_of_atoms": 0.5, "formation_energy_eV_per_atom": -0.613, "structure_is_from": "Alexandria"}, {"formula": "Sc2AlGe2", "space_group": "P4/mbm", "share_of_atoms": 0.278, "formation_energy_eV_per_atom": -0.729, "structure_is_by_analogy": true}, {"formula": "ScAl3", "space_group": "Pm-3m", "share_of_atoms": 0.222, "formation_energy_eV_per_atom": -0.481, "structure_is_from": "the Materials Project"}], "energy_above_that_mixture_meV_per_atom": -23}, "structure": {"cell": {"a": 3.92, "b": 9.923, "c": 5.513}, "sites": [["Sc", "4c", 0, 0.3127, 0.25], ["Al", "4a", 0, 0, 0], ["Ge", "4c", 0, 0.6154, 0.25]], "relaxed_in": "r²SCAN", "before_relaxation": {"source": "a calculated one from the Materials Project", "space_group": "Cmcm", "cell": {"a": 3.914, "b": 9.954, "c": 5.513}, "sites": [["Sc", "4c", 0, 0.3122, 0.25], ["Al", "4a", 0, 0, 0], ["Ge", "4c", 0, 0.6146, 0.25]]}}, "notes_on_the_results": {"notes": ["Another structure of this formula, one from Alexandria in space group I4/mmm, lies 6 meV per atom above the crystal.", "The relaxed crystal is itself among the listed phases, one from the Materials Project, and the Materials Project or the COD lists a sample in its space group.", "No lower state came from starting with parallel spins."]}, "run_times": {"relaxation_and_ground_state": ["r²SCAN single point, 5 runs (6 atoms): from 4 s (320 k-points, light settings) to 23 s (320 k-points, spin-polarised, light settings) on 4 vCPUs, summing to 53 s.", "r²SCAN relaxation (6 atoms, 384 k-points, 5 steps): 27 s on 4 vCPUs (AMD EPYC).", "r²SCAN single point with band energies (6 atoms, 400 k-points, bands at 333 k-points): 8 s on 16 vCPUs (AMD EPYC).", "Together these used 7.5 vCPU-minutes."]}}